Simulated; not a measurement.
{"formula": "Zr2Mo3Ir", "space_group": "P6_3/mmc", "property": "electric field gradients and quadrupole couplings", "method": {"name": "r²SCAN", "program": "dft", "known_error": "These runs use's own PAW data, which differ from the ground state's."}, "notes": ["The gradients are for atoms at rest. Vzz is the tensor's principal value of largest size. A coupling is the size of eQVzz/h, for the isotope's tabulated quadrupole moment Q (Stone, IAEA, INDC(NDS)-0833, 2021).", "Spin–orbit coupling is left out, which can move the gradients at and beside Ir. In our tests it moved some heavy elements' by next to nothing, and Bi's in Bi₂Se₃ by over half."], "caution": "Some of these results are doubtful; see the notes after them.", "values": {"sites": {"Zr": {"Vzz_1e21_V_per_m2": -1.55, "asymmetry": 0.0, "isotope": "91Zr", "quadrupole_coupling_size_MHz": 6.58, "highest_NQR_line_MHz": 1.97}, "Mo": {"Vzz_1e21_V_per_m2": -7.28, "asymmetry": 0.11, "isotope": "95Mo", "quadrupole_coupling_size_MHz": 3.87, "highest_NQR_line_MHz": 1.16}, "Ir": {"Vzz_1e21_V_per_m2": -16.2, "asymmetry": 0.0, "Vzz_axis": "along c", "isotope": "191Ir", "quadrupole_coupling_size_MHz": 319, "highest_NQR_line_MHz": 159}}}, "structure": {"cell": {"a": 5.214, "c": 9.043}, "sites": [["Zr", "4f", "1/3", "2/3", 0.0592], ["Mo", "6h", 0.8292, 0.6584, 0.25], ["Ir", "2a", 0, 0, 0]], "relaxed_in": "r²SCAN", "starting_structure": "a calculated one, made by putting other elements into a structure from the Materials Project or the Crystallography Open Database and relaxing it with the learned potential PET-OMat"}, "ground_state": {"method": "r²SCAN", "program": "dft", "energy_above_hull_meV_per_atom": 26, "magnetic_order": "none"}, "notes_on_the_results": {"notes": ["By Löwdin's projections in the DFT code, Ir's d orbitals hold 7.87 electrons, and dxy + dx²−y² − (dxz + dyz)/2 − dz² is +0.05, with z along the axis of Vzz. These counts move charge from anions to cations, so they compare only between sites with like neighbours, and to about 0.03 electron. A positive imbalance makes Vzz more positive, but uneven p orbitals, which aren't counted, often outweigh it.", "The gradient at Ir is less sure than the known error says.", "At Zr and Mo, a coarser mesh of k-points may change the gradient by up to a quarter, or by 0.04 × 10²¹ V/m² where it is small."]}, "run_times": {"this_property": ["r²SCAN single point with electric field gradients (12 atoms, 1,008 k-points): 64 s on 4 vCPUs (Intel Xeon).", "r²SCAN single point with electric field gradients on a coarser k-mesh as a check (12 atoms, 600 k-points): 33 s on 4 vCPUs (Intel Xeon).", "r²SCAN single point (12 atoms, 600 k-points): 55 s on 4 vCPUs (Intel Xeon).", "Together these used 10 vCPU-minutes."]}}